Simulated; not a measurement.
{"formula": "PbGaBrCl2", "space_group": "P2_1/m", "property": "band gap", "method": {"name": "HSE06, without phonons or spin–orbit coupling, but for the values that name the coupling", "program": "dft", "known_error": "In our tests on 56 compounds of Tl, Pb or Bi, HSE06 without spin–orbit coupling missed the measured gap by 0.5 eV on average, and was usually too wide."}, "notes": ["The change that spin–orbit coupling makes to the gap is from HSE06 made self-consistent with it.", "If this is a halide perovskite, its gap with the coupling is far too narrow: in our tests by 0.5 eV with germanium, and in static cubic cells by 1.1 to 2.1 with tin and 1.5 with lead.", "Coordinates of k are in the reciprocal axes of the conventional cell."], "values": {"band_gap_eV": 3.69, "gap_type": "indirect", "valence_top_at": "Γ", "conduction_bottom_at": "zone-boundary point k = (0.5, 0, −0.5)", "least_direct_gap_eV": 3.78, "least_direct_gap_at": "zone-boundary point k = (0, 0, 0.5)", "band_gap_with_spin_orbit_eV": 3.1, "least_direct_gap_with_spin_orbit_eV": 3.19}, "structure": {"cell": {"a": 7.829, "b": 4.385, "c": 9.743, "beta": 104}, "sites": [["Pb", "2e", 0.2556, 0.25, 0.0553], ["Ga", "2e", 0.7359, 0.25, 0.497], ["Br", "2e", 0.6724, 0.25, 0.1394], ["Cl", "2e", 0.3851, 0.25, 0.3787], ["Cl", "2e", 0.9292, 0.25, 0.8414]], "relaxed_in": "r²SCAN+rVV10", "starting_structure": "a calculated one from the Alexandria database"}, "ground_state": {"method": "r²SCAN+rVV10", "program": "dft", "energy_above_hull_meV_per_atom": 133, "band_gap_eV": 3.16, "band_gap_with_spin_orbit_eV": 2.62, "magnetic_order": "none"}, "run_times": {"this_property": ["HSE06 single point with band energies, 2 runs (10 atoms): 11 s (12 k-points, bands at 2 k-points) and 19 s (18 k-points, bands at 9 k-points) on 16 vCPUs (Intel Xeon).", "HSE06+SOC single point with band energies (10 atoms, 12 k-points, bands at 2 k-points): 60 s on 16 vCPUs (Intel Xeon).", "Together these used 24 vCPU-minutes."]}}